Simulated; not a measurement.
{"formula": "BaGe4O9", "space_group": "P321", "property": "electronic permittivity and Born charges", "method": {"name": "HSE06 perturbation theory, with the ions held, on the structure from r²SCAN", "program": "dft", "known_error": "In our tests of HSE06 on 19 crystals without moments, the electronic permittivity was typically 2% from the measured one, and at worst 35% too low."}, "notes": ["Those differ slightly, which adds to the error of any difference between the runs, and can by itself fail a check.", "The indices and the reflectance, at normal incidence, hold well below the gap and above the vibrations, and the polarisability is by Clausius and Mossotti's relation. A single permittivity is a mean over directions, and the single index and the reflectance follow from the mean electronic permittivity. The principal indices are listed lowest first, and the birefringence is their spread.", "Tensors have x along a and y in the plane of a and b, and a Born tensor is that of the atom at its site's listed position, with a row for each direction of the field. An element's sites are numbered in the structure's order.", "The structure's stability wasn't tested in HSE06.", "The remaining notes are on the crystal's structure and ground state.", "The gap in r²SCAN is typically 20 to 30% too narrow, by our tests."], "caution": "Some of these results are doubtful; see the notes after them.", "values": {"electronic_permittivity": 3.12, "refractive_index": 1.77, "principal_refractive_indices": [1.755, 1.773, 1.773], "birefringence": 0.019, "reflectance_below_the_gap": 0.077, "electronic_polarisability_Å3_per_formula_unit": 18.4, "electronic_permittivity_tensor": [[3.14, 0, 0], [0, 3.14, 0], [0, 0, 3.08]], "born_charges_e": [{"site": "Ba", "mean": 2.8, "tensor": [[3.18, 0, 0], [0, 2.89, 0.04], [0, 0.21, 2.33]]}, {"site": "Ge1", "mean": 4.07, "tensor": [[3.66, 0, 0], [0, 3.66, 0], [0, 0, 4.9]]}, {"site": "Ge2", "mean": 4.07, "tensor": [[3.68, -0.08, 0], [0.08, 3.68, 0], [0, 0, 4.85]]}, {"site": "Ge3", "mean": 3.46, "tensor": [[4.04, 0, 0], [0, 3.12, -0.37], [0, 0.26, 3.2]]}, {"site": "Ge4", "mean": 3.41, "tensor": [[3.94, 0.07, -0.03], [-0.13, 3.25, 0.05], [0.05, -0.32, 3.04]]}, {"site": "O1", "mean": -1.85, "tensor": [[-1.51, 0, 0], [0, -2.76, 0.4], [0, 0.39, -1.29]]}, {"site": "O2", "mean": -1.94, "tensor": [[-1.76, -0.13, -0.43], [-0.09, -1.97, -0.4], [-0.4, -0.33, -2.1]]}, {"site": "O3", "mean": -1.86, "tensor": [[-2.48, 0.62, -0.35], [0.64, -1.81, -0.11], [-0.18, -0.15, -1.29]]}, {"site": "O4", "mean": -1.95, "tensor": [[-1.99, -0.09, -0.62], [-0.11, -1.72, 0.13], [-0.55, 0.21, -2.13]]}, {"site": "O5", "mean": -1.89, "tensor": [[-1.68, 0.19, -0.4], [0.22, -1.93, 0.44], [-0.4, 0.36, -2.06]]}]}, "measured": ["Measured: refractive index 1.797 (at 589 nm, in the basal plane, polarizing microscope).", "Measured: refractive index 1.783 (at 589 nm, along c, polarizing microscope)."], "structure": {"cell": {"a": 11.649, "c": 4.755}, "sites": [["Ba", "3e", 0.332, 0, 0], ["Ge", "1a", 0, 0, 0], ["Ge", "2d", "1/3", "2/3", 0.1011], ["Ge", "3f", 0.821, 0, 0.5], ["Ge", "6g", 0.1498, 0.6625, 0.5916], ["O", "3f", 0.5179, 0, 0.5], ["O", "6g", 0.0636, 0.1519, 0.2352], ["O", "6g", 0.1115, 0.7868, 0.6916], ["O", "6g", 0.182, 0.5885, 0.8753], ["O", "6g", 0.2501, 0.5137, 0.3256]], "relaxed_in": "r²SCAN", "starting_structure": "a calculated one from the Materials Project"}, "ground_state": {"method": "r²SCAN", "program": "dft", "energy_above_hull_meV_per_atom": 0, "magnetic_order": "none"}, "notes_on_the_results": {"notes": ["The field's k-mesh was a little too coarse. So HSE06's response is corrected by two thirds of the change that r²SCAN shows from that mesh to a converged one, since HSE06's electronic permittivity changed by about that share in our tests. Uncorrected, the mean electronic permittivity is 3.11.", "The remaining notes are on the crystal's structure and ground state.", "The crystal's relaxation began in space group P3 with 42 atoms in the primitive cell, and ended within 0.03 Å of the higher symmetry of space group P321."]}, "run_times": {"this_property": ["HSE06 single point (42 atoms, 9 k-points): 36 s on 16 vCPUs (AMD EPYC).", "HSE06 DFPT permittivity and Born charges with their ground state (42 atoms, 9 k-points): 12 min on 32 vCPUs (Intel Xeon).", "r²SCAN DFPT permittivity and Born charges with their ground state (42 atoms, 9 k-points): 2.2 min on 16 vCPUs (AMD EPYC).", "r²SCAN DFPT permittivity and Born charges with their ground state (42 atoms, 20 k-points, further k-points of its own for the field's response): 2.8 min on 16 vCPUs (AMD EPYC).", "Together these used 8.1 vCPU-hours."]}}